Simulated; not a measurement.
{"formula": "HfO2", "space_group": "P2_1/c", "property": "spin–orbit splittings at the band edges", "method": {"name": "r²SCAN with spin–orbit coupling", "program": "dft", "known_error": "In our tests on 11 semiconductors with no atom heavier than tellurium, r²SCAN's split-off energies were typically 5% under the measured ones (in Carrier and Wei, arXiv:cond-mat/0403409), while its gaps are usually too narrow, and its spin splittings have had only one test against measurement (Sakano et al., arXiv:1205.3005)."}, "notes": ["The bands, and so the gap, were made self-consistent with spin–orbit coupling, with no atom moved.", "The crystal has an inversion, which with time reversal keeps every level twofold, so no band's spins are split.", "Coordinates of k are in the reciprocal axes of the conventional cell.", "The remaining notes are on the crystal's structure and ground state.", "The gap in r²SCAN is typically 20 to 30% too narrow, by our tests."], "values": {"r²SCAN_gap_without_the_coupling_eV": 4.59, "r²SCAN_gap_with_the_coupling_eV": 4.59, "valence_top_at": "Γ", "conduction_bottom_at": "zone-boundary point k = (0.5, 0, 0)", "valence_spin_splitting_meV": 0, "valence_spin_splitting_coefficient_α_eV_Å": 0, "conduction_spin_splitting_meV": 0, "conduction_spin_splitting_coefficient_α_eV_Å": 0}, "measured": ["The measured band gap is about 5.7 eV, at an unstated temperature, by optical absorption, on a film, taken here to be of the form with space group P2_1/c (Hildebrandt et al., arXiv:1111.2785, 2011).", "A measured gap includes the effects of vibrations and of spin–orbit coupling, which usually narrow it, and an optical one is lower again by the exciton's binding. Where the gap is indirect, a value that isn't said to be direct or indirect may be the lowest direct gap.", "Measured: band gap 5.7 eV (monoclinic).", "Measured: band gap 5.9 eV."], "structure": {"cell": {"a": 5.114, "b": 5.181, "c": 5.296, "beta": 99.49}, "sites": [["Hf", "4e", 0.2238, 0.0419, 0.2919], ["O", "4e", 0.0521, 0.7424, 0.5214], ["O", "4e", 0.4302, 0.1665, 0.6558]], "relaxed_in": "r²SCAN", "starting_structure": "a measured one from the Crystallography Open Database"}, "ground_state": {"method": "r²SCAN", "program": "dft", "energy_above_hull_meV_per_atom": 0, "magnetic_order": "none"}, "notes_on_the_results": {"notes": ["Without the coupling, neither edge is a threefold level that lies clear of the other bands, so no split-off energy is given."]}, "run_times": {"this_property": ["r²SCAN+SOC single point with band energies (12 atoms, 72 k-points, with a search for the band edges): 3.7 min on 16 vCPUs (AMD EPYC)."]}}